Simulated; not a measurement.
{"formula": "K2HfCl6", "space_group": "P2_1/c", "property": "refractive index and optical absorption", "method": {"name": "r²SCAN+rVV10 by independent particles, moved to HSE06's gap, without excitons, local fields, phonons or spin–orbit coupling", "program": "dft", "known_error": "In our tests on 54 crystals with direct gaps over 1.2 eV, it missed the refractive index measured below the gap by 3% on average, while Abbe numbers were about a quarter too high, and absorption near the edge was often only half the measured."}, "notes": ["The onsets rest on HSE06's gap, which is too narrow in such halides, and leave out excitons, which lower a real edge and so take back part of that error. In our tests on five, that gap lay from 1.5 eV under the measured edge of absorption to 0.3 above it.", "The remaining notes are on the crystal's structure and ground state.", "The gap of a halide in r²SCAN+rVV10 is typically 25 to 35% too narrow, by our tests."], "caution": "Some of these results are doubtful; see the notes after them.", "structure": {"cell": {"a": 6.963, "b": 7.142, "c": 12.031, "beta": 124.7}, "sites": [["K", "4e", 0.2665, 0.055, 0.7512], ["Hf", "2a", 0, 0, 0], ["Cl", "4e", 0.1796, 0.0054, 0.2437], ["Cl", "4e", 0.2259, 0.7183, 0.0292], ["Cl", "4e", 0.3173, 0.1977, 0.0335]], "relaxed_in": "r²SCAN+rVV10", "starting_structure": "a calculated one from the Alexandria database"}, "values": {"refractive_index_at_long_wavelengths": 1.74, "electronic_permittivity": 3.03, "refractive_index_at_589_nm": 1.77, "birefringence_at_long_wavelengths": 0.005, "birefringence_at_589_nm": 0.006, "abbe_number": 34, "onset_of_direct_absorption_at_1_per_μm_eV": 5.7, "onset_above_band_gap_eV": 0.1, "onset_of_direct_absorption_at_10_per_μm_eV": 5.81, "direct_absorption_at_589_nm_per_μm": 0, "efficiency_of_an_ideal_solar_cell_0.5_μm_thick_by_direct_absorption_percent": 0.0}, "ground_state": {"method": "r²SCAN+rVV10", "program": "dft", "energy_above_hull_meV_per_atom": 0, "magnetic_order": "none"}, "notes_on_the_results": {"notes": ["Every transition is moved up by 0.94 eV, which makes the least direct gap 5.59 eV, as in HSE06. That is also its band gap.", "The transition across r²SCAN+rVV10's least direct gap, at Γ, is forbidden or nearly so: its Kane energy 2|p|²/m is under 0.01 eV. The first transition at that point whose mean Kane energy is 1 eV or more lies 0.20 eV higher.", "The polarisations' onsets lie close together: their spread, from where one reaches 1 per μm to where all do, is 0.03 eV.", "Up to 13 eV, the mean ε₂, smoothed by 0.1 eV, has peaks of 4.9 at 6.1 eV, 3.7 at 9.0 eV and 5.2 at 10.3 eV.", "Spin–orbit coupling, which is left out, narrows the least direct gap by 0.06 eV, and may move the onsets by as much."]}, "run_times": {"this_property": ["HSE06 single point with band energies (18 atoms, 12 k-points, bands at 7 k-points): 44 s on 16 vCPUs (Intel Xeon).", "r²SCAN+rVV10 single point with independent-particle optics (18 atoms, 36 k-points, 18-point k-mesh for the optics, 184 bands, k·p interpolation between the k-points): 44 s on 4 vCPUs (AMD EPYC).", "r²SCAN+rVV10 single point with independent-particle optics (18 atoms, 36 k-points, 1 k-point for the optics, 59 empty bands): 20 s on 16 vCPUs (Intel Xeon).", "Together these used 20 vCPU-minutes."]}}